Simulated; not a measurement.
{"formula": "Ca2MnNi4As3", "space_group": "P-4m2", "property": "magnetocrystalline anisotropy and orbital moments", "method": {"name": "r²SCAN with spin–orbit coupling, in the projected form, by second variation, summed by tetrahedra", "program": "dft", "known_error": "On 20 ferromagnetic metals in our tests, given their measured structures and orders, it had the measured easy direction for 16 and the anisotropy constant within a factor of two for 10, but another order can reverse its sign. r²SCAN has no unique form for spins that can tilt. On 60 random magnets with small cells, in the DFT code but with smearing, older PAW data and coarser k-meshes, the spin–orbit part in its multicollinear form, which we trust less, differed from the projected form's by a median of 21%, and had the other sign for 6. In the projected form, second variation came within 10% of self-consistent runs for 56 of the 58 of those that had both."}, "notes": ["In the calculated order, spins are opposed in all of the Mn–Mn pairs at 4.03 Å and in none at 5.70 Å. The real crystal's pattern can be another.", "The anisotropy is for 0 K, and includes the dipolar energy. We haven't tested the orbital moments against measurements.", "The remaining notes are on the crystal's structure and ground state.", "r²SCAN can give a metal moments that are too large, or that the real one lacks, and can choose the wrong order."], "structure": {"cell": {"a": 4.033, "c": 9.805}, "sites": [["Ca", "2g", 0, 0.5, 0.2575], ["Mn", "1a", 0, 0, 0], ["Ni", "1c", 0.5, 0.5, 0.5], ["Ni", "1d", 0, 0, 0.5], ["Ni", "2g", 0, 0.5, 0.8682], ["As", "1b", 0.5, 0.5, 0], ["As", "2g", 0, 0.5, 0.631]], "relaxed_in": "r²SCAN", "starting_structure": "a calculated one from the Alexandria database"}, "values": {"anisotropy_constant_MJ_per_m3": 0.055, "anisotropy_energy_meV_per_magnetic_atom": 0.055, "easy_axis": "c", "direction_is_clear_of_the_k_point_error": true, "orbital_moments_μB": {"spins along c": {"Mn": 0.019}, "spins along a": {"Mn": 0.016}}}, "ground_state": {"method": "r²SCAN", "program": "dft", "energy_above_hull_meV_per_atom": 57, "magnetic_order": "antiferromagnetic"}, "notes_on_the_results": {"notes": ["Spin–orbit coupling is added to the collinear state by second variation. In r²SCAN the spin moments within atomic spheres are Mn ±3.72 μB.", "The easy axis is c. Spins at right angles to it, along a, cost 0.055 meV per magnetic atom more, so K = 0.055 MJ/m³, to within about 0.006 from the k-points and how they are summed.", "In meV per magnetic atom, the energy along a less that along c is made of +0.047 from spin–orbit coupling in second variation with smearing, −0.011 from removing the smearing and +0.019 from the dipolar fields between the atoms (without a sample's shape). Half the change in each element's spin–orbit energy is Ca −0.002, Mn −0.002, Ni +0.016, As +0.032. That splits what two elements cause together equally between them, and would add up to the first part if second order were exact.", "Orbital moments are means over a site's atoms, projected on orthogonalised (Löwdin) atomic orbitals, in second variation, and positive where parallel to the atom's spin.", "The dipolar part is summed over the spin density of the run without spin–orbit coupling. It leaves out each atom's field on itself, taking an atom to be all the points that lie nearest to it. With touching spheres as the atoms, it would be +0.0192 meV per magnetic atom, in place of +0.0190.", "In its projected form, r²SCAN sees the spin density only along the direction that is being tested, so a tilt of the spins away from that direction has no exchange field.", "The finest k-mesh has 1,024 points. The directions' energies are summed on it by tetrahedra, which have no smearing but converge more slowly with the k-mesh. The density, the spin and orbital moments and the elements' shares have a Gaussian smearing of 0.1 eV. The PAW data and the cutoff, of 528 eV, are the defaults of the DFT code."]}, "run_times": {"this_property": ["r²SCAN single point (20 atoms, 128 k-points, spin-polarised): 28 s on 8 vCPUs (Intel Xeon).", "NumPy and SciPy, dipolar sum over the spin density: 8 s on 8 vCPUs (Intel Xeon).", "r²SCAN single point with force-theorem magnetic anisotropy, continued from the converged state, 2 runs (20 atoms, 128 k-points, spin-polarised): 1.7 min and 5.7 min (1,024-point k-mesh for the non-self-consistent bands) on 8 vCPUs (Intel Xeon).", "Together these used 64 vCPU-minutes."]}}